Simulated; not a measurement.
{"formula": "PbS", "space_group": "Fm-3m", "property": "a dopant's or impurity's charge states, levels and formation energy", "of": {"defect": "Sb on S's site"}, "series": ["Guests on S's site in PbS (Fm-3m)", "Sb on S's site in different crystals"], "results": {"r²SCAN+rVV10": {"method": {"name": "r²SCAN+rVV10 supercell at one k-point, searched from several starting structures in PBEsol, corrected for its size, and set against HSE06's band edges, with the energies of the states that are stable or nearly so from a larger supercell of 128 atoms at four k-points", "program": "VASP 6.6.1 for the supercells and the alignment of the band edges, and our DFT code for the host's permittivities, gap in HSE06 and competing phases, with our own scripts for the search, the relaxations and the size correction", "known_error": "As it's run here, 23 levels of single acceptors were 0.20 eV from measured ones on average, or 48% of their mean depth, and mostly too deep. It gave no value for 1 more, which may be the harder ones. For impurities of all sorts it missed our pass mark in Ge, since it lacked over a fifth of the levels and it often mistook the change from one guest to another: 29 levels were 24% of the gap off on average, and mostly too high. The tests of the method as it's run here weren't blind: the calculation, and our rules for which values count, were refined after results on those cases had been seen, though nothing was fitted to them. With earlier builds and no larger supercell, a blind test missed our pass mark on 15 acceptors, whose depths were 0.20 eV from measured ones on average (75% of the mean depth), and mostly too large. Formation energies were checked only for 8 interstitial 3d metals in Si, and were 0.43 eV (16%) from measured ones on average, and mostly too low.", "formation_energies": "They are VASP's, all shifted by under 0.01 eV, which is our DFT code's difference from it on single points at a charge of −1, each with its own elements. That is because VASP's PAW files here are lighter."}, "values": {"host_band_gap_in_HSE06_eV": 0.8, "stable_charges": [0, -1], "transition_levels": [{"charges": "0/-1", "rests_on": "a hydrogen-like model with r²SCAN's band mass", "above_valence_band_eV": 0.0, "below_conduction_band_eV": 0.8, "kind": "shallow acceptor"}], "formation_energy_with_fermi_level_at_valence_band_top_eV": {"0": 1.11, "-1": 1.11}, "formation_energy_with_fermi_level_in_mid_gap_eV": 0.71, "growth_for_these_energies": {"favours_the_defect": "most", "chemical_potentials_from_elements_at_0_K_eV": {"Sb": 0.0, "S": -1.26}, "in_equilibrium_with": ["elemental Sb", "solid Pb₃Sb₂ from Alexandria"]}}, "bader_charges": {"method": "Bader's partition of r²SCAN+rVV10's density in our DFT code, on VASP's structures and spins, in units of e. They are usually much smaller than formal charges.", "by_the_cell's_charge": {"−1": {"guest": -0.77, "atom_that_it_replaces": -1.06, "nearest_neighbours": [{"element": "Pb", "count": 6, "mean_charge": 0.92, "in_the_perfect_crystal": 1.06}]}}}, "second_code": {"method": "Our DFT code repeated the stable states in r²SCAN+rVV10 as single points on VASP's structures and spins, with its own PAW files and its own energies of the elements. It then searched each for a lower electronic state, with the spin free and the atoms held. The structures, the band edges, any change in a larger supercell and any hydrogen-like estimate are taken from the first calculation, so those aren't checked.", "formation_energy_from_the_elements_in_mid_gap": {"VASP_eV": 1.97, "dft_eV": 1.97, "difference_as_percent": 0.1}, "search_by_charge": {"−1": "It found no state more than 0.05 eV lower."}}}, "HSE06": {"method": {"name": "HSE06 supercell at one k-point, with the atoms relaxed from where r²SCAN+rVV10 left them after a search in PBEsol, and corrected for its size, with r²SCAN+rVV10's changes of energy in a larger supercell of 128 atoms at four k-points", "program": "Our DFT code, after the semilocal runs in VASP 6.6.1, with our own scripts for the search, the relaxations and the size correction", "known_error": "As it's run here, 22 levels of single acceptors were 0.12 eV from measured ones on average, or 29% of their mean depth. It gave no value for 2 more, which may be the harder ones. For impurities of all sorts it missed our pass mark in Ge, since it lacked over a fifth of the levels and it often mistook the change from one guest to another: 30 levels were 24% of the gap off on average, and mostly too high. The tests of the method as it's run here weren't blind: the calculation, and our rules for which values count, were refined after results on those cases had been seen, though nothing was fitted to them."}, "values": {"host_band_gap_eV": 0.8, "stable_charges": [0, -1], "transition_levels": [{"charges": "0/-1", "rests_on": "a hydrogen-like model with r²SCAN's band mass", "above_valence_band_eV": 0.0, "below_conduction_band_eV": 0.8, "kind": "shallow acceptor"}]}, "second_code": {"method": "For a random sample, VASP repeated this study in HSE06 with its own PAW files, from the same structures of r²SCAN's, which it relaxed. It shares the host's gap, the step from the supercell's k-point to the valence-band top, the permittivity and r²SCAN's changes in a larger supercell. It tried only the spins that r²SCAN had, and made no search for a lower state.", "formation_energy_from_the_elements_in_mid_gap": {"dft_eV": 1.91, "VASP_eV": 1.82, "difference_as_percent": -4.6}, "result": "Neither code has a settled deep level."}}, "DD-RSH-CAM": {"method": {"name": "DD-RSH-CAM supercell at one k-point, with the atoms relaxed from where r²SCAN+rVV10 left them after a search in PBEsol, and corrected for its size, with r²SCAN+rVV10's changes of energy in a larger supercell of 128 atoms at four k-points", "program": "Our DFT code, after the semilocal runs in VASP 6.6.1, with our own scripts for the search, the relaxations and the size correction", "known_error": "As it's run here, 20 levels of single acceptors were 0.53 eV from measured ones on average, or 122% of their mean depth, and mostly too deep. We count that as a miss. It gave no value for 4 more, which may be the harder ones. For impurities of all sorts it missed our pass mark in Ge, since it lacked over a fifth of the levels and it often mistook the change from one guest to another: 30 levels were 23% of the gap off on average, and mostly too high. The tests of the method as it's run here weren't blind: the calculation, and our rules for which values count, were refined after results on those cases had been seen, though nothing was fitted to them."}, "values": {"host_band_gap_eV": 0.59, "stable_charges": [0, -1], "transition_levels": [{"charges": "0/-1", "rests_on": "a hydrogen-like model with r²SCAN's band mass", "above_valence_band_eV": 0.0, "below_conduction_band_eV": 0.59, "kind": "shallow acceptor"}]}, "second_code": {"method": "For a random sample, VASP repeated this study in DD-RSH-CAM with its own PAW files, from the same structures of r²SCAN's, which it relaxed. It shares the host's gap, the step from the supercell's k-point to the valence-band top, the permittivity and r²SCAN's changes in a larger supercell. It tried only the spins that r²SCAN had, and made no search for a lower state.", "result": "Neither code has a settled deep level."}}}, "formation_energy_from_the_elements_in_mid_gap": {"about": "The guest comes from its element at 0 K, and any atom that it replaces returns to its own, so no compound limits their chemical potentials. The Fermi level is in the middle of HSE06's gap, and each method has its own lowest charge there. The elements have r²SCAN's structures and magnetic orders in each method, but for weak moments and moves worth under 0.05 eV, and any change that r²SCAN found in a larger supercell is added in each. Unless it's noted otherwise, the r²SCAN and rev-vdW-DF2 values are VASP's, shifted by our DFT code's difference from it on single points in r²SCAN. The HSE06 value comes from the same code and supercells as its levels, with no dispersion forces. The rev-vdW-DF2 value comes from single points in VASP on r²SCAN's structures and spins, at each charge within 0.5 eV of the lowest in r²SCAN. HSE06's and rev-vdW-DF2's formation energies haven't been checked against measurements.", "r²SCAN+rVV10": {"program": "VASP, shifted towards our DFT code", "charge": -1, "energy_eV": 1.97}, "HSE06": {"program": "our DFT code", "charge": -1, "energy_eV": 1.91, "by_charge_with_fermi_level_at_valence_band_top_eV": {"−1": 2.31}}, "rev-vdW-DF2": {"program": "VASP, shifted towards our DFT code", "charge": -1, "energy_eV": 1.92}, "agreement": {"on_the_sign": "they agree", "spread_eV": 0.06, "spread_as_percent_of_the_mean_size": 3}}, "explaining_quantities": {"about": "These are for the first supercell, and the charges that came out stable, except those whose energy is only an estimate. Each functional relaxes from the last one's structure, and stops once it's predicted to gain under 8 meV more (16 in r²SCAN, after its first step), so distances may be a few hundredths of an Å off its own minimum, or still the last one's. One k-point can split bonds that should be equal, by as much as 6% for a soft centre in a narrow gap, and so a splitting of that size doesn't show a real distortion. A guest's move off its site may be false too. Orbitals are Kohn–Sham ones at the supercell's one k-point, which misses the band edges, and count from that functional's own valence-band top with no correction for the cell's charge, so they aren't transition levels. The nearest atoms needn't all be bonded.", "host_band_edges_on_r²SCAN+rVV10's_structure_with_the_mean_potentials_aligned": {"r²SCAN+rVV10": {"valence_band_top_eV": 0.0, "conduction_band_bottom_eV": 0.6}, "HSE06": {"valence_band_top_eV": -0.15, "conduction_band_bottom_eV": 0.66}}, "host_static_permittivity_in_r²SCAN_principal_values": [217.1, 217.1, 217.1], "r²SCAN+rVV10": {"moments_and_shares": "within VASP's atomic spheres", "nearest_atoms_of_the_replaced_atom_Å": {"Pb": [2.97, 2.97, 2.97, 2.97, 2.97, 2.97]}, "by_charge": {"-1": {"nearest_atoms_Å": {"Pb": [2.99, 3.0, 3.01, 3.02, 3.02, 3.03]}, "guest_off_its_site_Å": 0.02, "largest_move_of_a_host_atom_Å": 0.08, "the_cell's_moment_μB": 0, "highest_filled_orbital": {"eV": -0.03, "percent_on_the_guest": 14}, "lowest_empty_orbital": {"eV": 0.93, "percent_on_the_guest": 1}}}}, "HSE06": {"moments_and_shares": "Hirshfeld's and Voronoi's, in our DFT code", "nearest_atoms_of_the_replaced_atom_Å": {"Pb": [2.97, 2.97, 2.97, 2.97, 2.97, 2.97]}, "by_charge": {"-1": {"nearest_atoms_Å": {"Pb": [3.0, 3.0, 3.02, 3.03, 3.03, 3.03]}, "guest_off_its_site_Å": 0.02, "largest_move_of_a_host_atom_Å": 0.07, "the_cell's_moment_μB": 0, "highest_filled_orbital": {"eV": -0.03, "percent_on_the_guest": 18}, "lowest_empty_orbital": {"eV": 1.16, "percent_on_the_guest": 1}}}}, "DD-RSH-CAM": {"moments_and_shares": "Hirshfeld's and Voronoi's, in our DFT code", "nearest_atoms_of_the_replaced_atom_Å": {"Pb": [2.97, 2.97, 2.97, 2.97, 2.97, 2.97]}, "by_charge": {"-1": {"nearest_atoms_Å": {"Pb": [3.01, 3.01, 3.02, 3.04, 3.04, 3.04]}, "guest_off_its_site_Å": 0.03, "largest_move_of_a_host_atom_Å": 0.07, "the_cell's_moment_μB": 0, "highest_filled_orbital": {"eV": -0.09, "percent_on_the_guest": 17}, "lowest_empty_orbital": {"eV": 0.96, "percent_on_the_guest": 1}}}}}, "structure": {"host": {"relaxed_in": "r²SCAN+rVV10", "relaxed_by": "our DFT code", "cell": {"a": 5.942}, "sites": [["Pb", "4a", 0, 0, 0], ["S", "4b", 0.5, 0.5, 0.5]], "starting_structure": "a measured one from the Crystallography Open Database"}, "defect_in_r²SCAN+rVV10": {"supercell_vectors_Å": [[8.913, 0.0, -8.913], [0.0, 8.913, -8.913], [8.913, 8.913, 0.0]], "the_16_nearest_atoms_from_the_guest_by_charge_Å": {"-1": [["Pb", 0.03, -2.99, 0.02], ["Pb", 0.05, 0.01, -3.0], ["Pb", -3.01, 0.01, 0.04], ["Pb", 0.02, 3.02, 0.01], ["Pb", 0.02, 0.01, 3.02], ["Pb", 3.03, 0.01, 0.01], ["S", -2.98, 0.01, -2.99], ["S", 2.98, 0.0, 2.98], ["S", -0.02, -2.98, 2.99], ["S", -3.0, -2.98, 0.01], ["S", 0.01, -2.98, -3.0], ["S", -0.01, 2.99, 2.99], ["S", 3.0, 2.99, -0.01], ["S", 2.99, -2.99, -0.02], ["S", 0.01, 3.0, -3.0], ["S", -2.99, 3.0, 0.01]]}}}, "notes": {"on all the methods": ["Charges from +1 to −1 were calculated, in a supercell of 54 atoms whose images lie 12.6 Å apart. There, at one mean-value k-point, away from Γ, VASP relaxed 41 defect structures with PBEsol, and then, with r²SCAN+rVV10, the best at each charge that the defect held. A relaxation stops, often at its first step in the second functional, once it is predicted to gain under 4 meV more in the first or 8 meV in the second (16 after its first step), and that gain is counted. One that runs out of steps may have up to 50 meV left. The size correction (after Kumagai and Oba) uses a static permittivity of over 200. Of the structures in PBEsol, 28 began from random distortions, at charges of +1, 0 and −1, and 16 of these came to no usable end. Where PBEsol left other forms near the best there, the lowest few were relaxed in r²SCAN+rVV10 too. Last, three in PBEsol began from the best structure of a nearby charge. That stage found no clearly lower state that is counted.", "Only the nearest neighbours are listed, so longer bonds may be left out.", "Every value leaves out spin–orbit coupling, which in r²SCAN+rVV10 narrows the host's gap by 0.48 eV (82%).", "The host was relaxed with its symmetry kept. On a coarser k-mesh that both codes took, VASP's gap with the supercell's PAW files differs from our DFT code's in HSE06 by +0.011 eV (+1.4%), and in DD-RSH-CAM by +0.051 eV (+8.7%). The conduction-band bottom is set by our DFT code's gap, so depths below it from VASP's cells would change by as much against VASP's own.", "DD-RSH-CAM's share of exact exchange comes from the electronic permittivity in r²SCAN, and wasn't made self-consistent. Fitted to the screening in the random-phase approximation on r²SCAN's bands, its inverse range is 1.22 Å⁻¹.", "Spin–orbit coupling closes the host's gap in r²SCAN, or nearly does, and may invert its bands, so that gap's change may understate how far the edges move.", "The search can still miss a lower structure. In 91 settled defects of a random sample, twelve further random starting structures at each charge that they held lowered the least energy at some Fermi level by over 0.1 eV in 11, in r²SCAN's first supercell. The median of those falls was 0.4 eV (17% of the gap), and the largest 1.9 eV. Counting unstable charges too, 27 of 424 states fell by over 0.1 eV. This record's values include no such further random structures.", "To scale any error here, 0.1 eV is 12% of this crystal's gap in HSE06. The tests and other runs of ours that the methods' notes cite mostly used earlier builds of the programs."], "on r²SCAN+rVV10": ["Aligned by the mean electrostatic potential, HSE06's valence-band top lies 0.15 eV below r²SCAN+rVV10's, and its conduction-band bottom 0.06 eV above r²SCAN+rVV10's, whose gap is 0.60 eV with the supercell's settings. Unless it is said below, a deep level stays put while those edges move, so its depth changes by that edge's shift.", "With r²SCAN+rVV10, VASP also relaxed the states that are stable or nearly so in a larger supercell, of 128 atoms whose images lie 16.8 Å apart, and corrected them likewise. That changed their energies by +0.17 eV at 0 and −0.09 eV at −1. In that cell they and the perfect crystal were last relaxed with four k-points in place of one, which by itself changed their energies by up to 0.01 eV, except that a state with a trapped or a widely spread carrier kept one, and takes that change from a state without it. The results include those changes, while the structures are the first cell's. Any other charge takes the change of the nearest one that was repeated. Counting from the valence-band top, the first cell alone gave (0/−1) at 0.07 eV.", "The level (0/−1) is shallow: no deeper state of its hole was found by a search that began in PBEsol, and a hydrogen-like model with a calculated band mass of 0.16 free-electron masses binds it by under 0.01 eV. No positive state was found to be stable in the gap (though the crossing (+1/−1) lies only 0.28 eV inside the valence band).", "At a charge of −1, it has 6 Pb at 2.99 to 3.03 Å, where S had 6 Pb at 2.97 Å.", "At a charge of +1 it or the atoms near it can rearrange, but the best such structure that was found misses being stable by 0.56 eV where it comes nearest: it has 1 S at 2.64 Å and 4 Pb at 2.97 to 3.11 Å, where S had 6 Pb at 2.97 Å (of which 2 Pb are now 3.37 Å away), and lies 0.6 Å off the site, and one S atom has moved 1.0 Å towards the defect's site.", "The chemical potentials rest on energies at 0 K in r²SCAN+rVV10, by our DFT code, of the elements, the host and any competing phases, each relaxed within its symmetry and searched for lower magnetic states in small cells. Those phases were picked from lists of known and predicted crystals by earlier calculations and learned potentials' estimates, so one may have been missed. Unmeasured cells that seem to be only the host with a little of the guest weren't counted.", "The potentials depend on a compound of which our lists have no measured structure. If it isn't really so stable, the defect would usually cost less."], "on HSE06": ["Our DFT code then relaxed the perfect cell and three of the defect's structures in HSE06, on the same lattice but without dispersion forces. The perfect cell's atoms hardly moved. The valence-band top is the perfect cell's highest level, moved by HSE06's step from its k-point to the true top, and the gap of 0.8 eV is HSE06's by our DFT code.", "At each structure's end our DFT code searched for a lower electronic state, with the net spin free. The atoms were held in that search, so it can miss a state that is lower only once they have moved. For the states that count it found none more than 0.03 eV lower.", "With r²SCAN+rVV10, VASP also relaxed the states that are stable or nearly so in a larger supercell, of 128 atoms whose images lie 16.8 Å apart, and corrected them likewise. That changed their energies by +0.17 eV at 0 and −0.09 eV at −1. In that cell they and the perfect crystal were last relaxed with four k-points in place of one, which by itself changed their energies by up to 0.01 eV, except that a state with a trapped or a widely spread carrier kept one, and takes that change from a state without it. HSE06 wasn't run in that cell, and its energies at those charges are given the same changes. Any other charge takes the change of the nearest one that was repeated.", "As the Fermi level rises through the gap, the defect's charge goes from 0 to −1. (0/−1) is shallow: no deeper state of its hole was found, and a hydrogen-like model with a calculated band mass of 0.16 free-electron masses binds it by under 0.01 eV. No positive state was found to be stable in the gap (though the crossing (+1/−1) lies only 0.23 eV inside the valence band).", "Counting from the valence-band top, the study from r²SCAN+rVV10's energies, in the same gap, has (0/−1) shallow, under 0.01 eV from the valence-band top by a hydrogen-like model.", "At a charge of −1, it has 6 Pb at 3.00 to 3.03 Å, where S had 6 Pb at 2.97 Å.", "At a charge of +1 it can rearrange, but the best such structure that was found misses being stable by 0.47 eV where it comes nearest: it has 1 S at 2.57 Å and 4 Pb at 3.00 to 3.13 Å, where S had 6 Pb at 2.97 Å (of which 2 Pb are now 3.42 Å away), and lies 0.6 Å off the site, and one S atom has moved 1.0 Å towards the defect's site.", "The defect's own relaxation in HSE06 gained 0.04 eV at +1, 0.00 eV at 0 and 0.01 eV at −1.", "A shallow level's depth isn't the hybrid's own, since the model takes the mass and permittivity that the study in r²SCAN used."], "on DD-RSH-CAM": ["Our DFT code then relaxed the perfect cell and three of the defect's structures in DD-RSH-CAM, on the same lattice but without dispersion forces. The perfect cell's atoms hardly moved. The valence-band top is the perfect cell's highest level, moved by DD-RSH-CAM's step from its k-point to the true top, and the gap of 0.6 eV is DD-RSH-CAM's by our DFT code. DD-RSH-CAM's share of exact exchange falls from 100% at short range to 7% at long range, which is the inverse of the crystal's electronic permittivity, and is half way between at 0.4 Å.", "At each structure's end our DFT code searched for a lower electronic state, with the net spin free. The atoms were held in that search, so it can miss a state that is lower only once they have moved. For the states that count it found none more than 0.03 eV lower.", "With r²SCAN+rVV10, VASP also relaxed the states that are stable or nearly so in a larger supercell, of 128 atoms whose images lie 16.8 Å apart, and corrected them likewise. That changed their energies by +0.17 eV at 0 and −0.09 eV at −1. In that cell they and the perfect crystal were last relaxed with four k-points in place of one, which by itself changed their energies by up to 0.01 eV, except that a state with a trapped or a widely spread carrier kept one, and takes that change from a state without it. DD-RSH-CAM wasn't run in that cell, and its energies at those charges are given the same changes. Any other charge takes the change of the nearest one that was repeated.", "As the Fermi level rises through the gap, the defect's charge goes from 0 to −1. (0/−1) is shallow: no deeper state of its hole was found, and a hydrogen-like model with a calculated band mass of 0.16 free-electron masses binds it by under 0.01 eV. No positive state was found to be stable in the gap (though the crossing (+1/−1) lies only 0.34 eV inside the valence band).", "Counting from the valence-band top, the study from r²SCAN+rVV10's energies, in HSE06's gap of 0.8 eV, has (0/−1) shallow, under 0.01 eV from the valence-band top by a hydrogen-like model.", "At a charge of −1, it has 6 Pb at 3.01 to 3.04 Å, where S had 6 Pb at 2.97 Å.", "At a charge of +1 it can rearrange, but the best such structure that was found misses being stable by 0.68 eV where it comes nearest: it has 1 S at 2.59 Å and 4 Pb at 2.97 to 3.12 Å, where S had 6 Pb at 2.97 Å (of which 2 Pb are now 3.40 Å away), and lies 0.6 Å off the site, and one S atom has moved 1.0 Å towards the defect's site.", "The defect's own relaxation in DD-RSH-CAM gained 0.03 eV at +1, 0.00 eV at 0 and 0.02 eV at −1.", "A shallow level's depth isn't the hybrid's own, since the model takes the mass and permittivity that the study in r²SCAN used."]}, "run_times": ["HSE06 single point, with a search for lower states, in our DFT code (54 atoms): 236 s on 8 vCPUs (AMD EPYC).", "HSE06 relaxation, with a search for lower states, in our DFT code, 4 runs (54 atoms): 85 to 852 s each on 8 vCPUs (AMD EPYC, Intel Xeon).", "HSE06 band edges of the host in our DFT code (2 atoms): 5 s on 16 vCPUs (AMD EPYC).", "DD-RSH-CAM single point, with a search for lower states, in our DFT code (54 atoms): 211 s on 8 vCPUs (AMD EPYC).", "DD-RSH-CAM relaxation, with a search for lower states, in our DFT code, 4 runs (54 atoms): 161 to 1,025 s each on 8 vCPUs (AMD EPYC, Intel Xeon).", "DD-RSH-CAM band edges of the host in our DFT code (2 atoms): 6 s on 16 vCPUs (AMD EPYC).", "HSE06 single point of a reference in our DFT code, 2 runs (2 to 32 atoms): 18 to 44 s each on 8 vCPUs (AMD EPYC).", "r²SCAN+rVV10 single point, with a search for lower states, in our DFT code, 2 runs (54 atoms): 29 to 50 s each on 8 vCPUs (AMD EPYC).", "r²SCAN+rVV10 single point of a reference in our DFT code, 2 runs (2 to 32 atoms): 5 to 6 s each on 8 vCPUs (AMD EPYC, Intel Xeon)."]}